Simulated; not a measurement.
{"formula": "HfTi7N8", "space_group": "Fm-3m", "property": "shifts of the vibrations at Γ with pressure", "method": {"name": "harmonic modes at Γ, from force constants by perturbation theory in r²SCAN, in cells with 2% less and more volume, with the shape and atoms relaxed", "program": "The DFT code, with our own scripts for the modes and their slopes", "known_error": "In our only test on a metal, Sb, the slope was nearly twice the measured one, while in 14 insulators without moments, half of 62 measured slopes, all under 10 cm⁻¹ per GPa, were met within 0.4."}, "notes": ["A Grüneisen parameter is −d ln ν/d ln V, and a slope is that times the frequency over the bulk modulus, both at zero pressure and 0 K.", "In our tests, two codes' Grüneisen parameters differed by up to 0.15 for lines above 170 cm⁻¹, and mostly by up to 0.4 for those from 90 to 150, and none under 90 was compared. For a line near 90 cm⁻¹ that pressure softens fast, they were −5.9 and −4.4.", "The k-points can move a metal's low modes far: in our tests a denser mesh raised one by half in one metal, and made a large imaginary one real in another.", "The values leave out spin–orbit coupling."], "caution": "Some of these results are doubtful; see the notes after them.", "structure": {"cell": {"a": 8.554}, "sites": [["Hf", "4a", 0, 0, 0], ["Ti", "4b", 0.5, 0.5, 0.5], ["Ti", "24d", 0, 0.25, 0.25], ["N", "8c", 0.25, 0.25, 0.25], ["N", "24e", 0.254, 0, 0]], "relaxed_in": "r²SCAN", "starting_structure": "an ordered model of a disordered alloy, made by putting other elements into a structure from the Materials Project or the Crystallography Open Database and relaxing it with the learned potential PET-OMat"}, "values": {"highest_mode_slope_cm-1_per_GPa": 3.3, "highest_mode_gruneisen_parameter": 1.42, "least_gruneisen_parameter_of_modes_from_50_cm-1": 1.14, "modes": [{"frequency_cm-1": 150, "symmetry": "T1u", "allowed_in": "infrared", "gruneisen_parameter": 2.9, "slope_cm-1_per_GPa": 1.5, "kinetic_energy_and_motion": "Ti 51%, Hf 47%"}, {"frequency_cm-1": 160, "symmetry": "Eu", "allowed_in": "neither Raman nor infrared", "gruneisen_parameter": 4.2, "slope_cm-1_per_GPa": 2.3, "kinetic_energy_and_motion": "Ti 100%"}, {"frequency_cm-1": 187, "symmetry": "T2u", "allowed_in": "neither Raman nor infrared", "gruneisen_parameter": 3.14, "slope_cm-1_per_GPa": 2.0, "kinetic_energy_and_motion": "Ti 100%"}, {"frequency_cm-1": 226, "symmetry": "A2u", "allowed_in": "neither Raman nor infrared", "gruneisen_parameter": 2.73, "slope_cm-1_per_GPa": 2.1, "kinetic_energy_and_motion": "Ti 100%"}, {"frequency_cm-1": 239, "symmetry": "T1u", "allowed_in": "infrared", "gruneisen_parameter": 1.51, "slope_cm-1_per_GPa": 1.2, "kinetic_energy_and_motion": "Ti 85%"}, {"frequency_cm-1": 263, "symmetry": "T1u", "allowed_in": "infrared", "gruneisen_parameter": 1.94, "slope_cm-1_per_GPa": 1.8, "kinetic_energy_and_motion": "Ti 90%"}, {"frequency_cm-1": 272, "symmetry": "T2u", "allowed_in": "neither Raman nor infrared", "gruneisen_parameter": 1.14, "slope_cm-1_per_GPa": 1.1, "kinetic_energy_and_motion": "Ti 94%"}, {"frequency_cm-1": 288, "symmetry": "T1u", "allowed_in": "infrared", "gruneisen_parameter": 1.95, "slope_cm-1_per_GPa": 1.9, "kinetic_energy_and_motion": "Ti 96%"}, {"frequency_cm-1": 498, "symmetry": "T1u", "allowed_in": "infrared", "gruneisen_parameter": 2.11, "slope_cm-1_per_GPa": 3.6, "kinetic_energy_and_motion": "N 82%, Ti 18%; stretches Ti–N"}, {"frequency_cm-1": 509, "symmetry": "T2g", "allowed_in": "Raman", "gruneisen_parameter": 1.78, "slope_cm-1_per_GPa": 3.1, "kinetic_energy_and_motion": "N 100%; stretches Ti–N"}, {"frequency_cm-1": 509, "symmetry": "T1g", "allowed_in": "neither Raman nor infrared", "gruneisen_parameter": 1.72, "slope_cm-1_per_GPa": 3.0, "kinetic_energy_and_motion": "N 100%; stretches Ti–N"}, {"frequency_cm-1": 516, "symmetry": "T2u", "allowed_in": "neither Raman nor infrared", "gruneisen_parameter": 1.87, "slope_cm-1_per_GPa": 3.3, "kinetic_energy_and_motion": "N 94%; stretches Ti–N"}, {"frequency_cm-1": 529, "symmetry": "T1u", "allowed_in": "infrared", "gruneisen_parameter": 1.72, "slope_cm-1_per_GPa": 3.1, "kinetic_energy_and_motion": "N 96%; stretches Ti–N"}, {"frequency_cm-1": 567, "symmetry": "T2g", "allowed_in": "Raman", "gruneisen_parameter": 1.5, "slope_cm-1_per_GPa": 2.9, "kinetic_energy_and_motion": "N 100%; stretches Ti–N"}, {"frequency_cm-1": 586, "symmetry": "T1u", "allowed_in": "infrared", "gruneisen_parameter": 1.71, "slope_cm-1_per_GPa": 3.5, "kinetic_energy_and_motion": "N 96%; stretches Hf–N and Ti–N"}, {"frequency_cm-1": 609, "symmetry": "Eg", "allowed_in": "Raman", "gruneisen_parameter": 1.65, "slope_cm-1_per_GPa": 3.5, "kinetic_energy_and_motion": "N 100%; stretches Hf–N and Ti–N"}, {"frequency_cm-1": 668, "symmetry": "A1g", "allowed_in": "Raman", "gruneisen_parameter": 1.42, "slope_cm-1_per_GPa": 3.3, "kinetic_energy_and_motion": "N 100%; stretches Hf–N and Ti–N"}], "bulk_modulus_GPa": 290}, "ground_state": {"method": "r²SCAN", "program": "dft", "energy_above_hull_meV_per_atom": 19, "magnetic_order": "none"}, "notes_on_the_results": {"notes": ["If it's really a metal, free electrons largely hide the infrared lines.", "A separate calculation of its harmonic spectrum, by frozen waves, found no imaginary mode at its own wavevectors."]}, "run_times": {"this_property": ["r²SCAN relaxation in a fixed cell, 3 runs (16 atoms, 8×8×8 k-mesh): from 7 s (1 step) to 14 s (3 steps) on 16 vCPUs (AMD EPYC), summing to 31 s.", "r²SCAN DFPT Γ-point phonons with their ground state, 3 runs (16 atoms, 8×8×8 k-mesh): 12 to 19 min each on 16 vCPUs (AMD EPYC), summing to 49 min.", "Together these used 13 vCPU-hours."]}}